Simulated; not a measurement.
{"formula": "Mg2ScSbO6", "space_group": "R3", "property": "elastic stiffness", "method": {"name": "r²SCAN, from the stresses under strains of about 1% with the atoms relaxed, at 0 K", "program": "dft", "known_error": "In our tests of r²SCAN on semiconductors and insulators without moments, the bulk modulus was typically 6% from the measured one (167 crystals), and the shear modulus 4%, mostly too high (57)."}, "notes": ["The constants are the independent ones, in Voigt's notation, with x along a and y in the plane of a and b.", "The first three moduli are a polycrystal's, as Hill's means of Reuss's and Voigt's bounds, and they give the sound speeds and the Debye temperature. The hydrostatic bulk modulus is a single crystal's, in the limit of zero pressure. The minimum conductivity is Cahill's estimate of what vibrations alone would carry in the same solid fully disordered, at high temperature, and isn't the crystal's.", "An elastically stable crystal can still have unstable vibrations.", "The values leave out spin–orbit coupling.", "The remaining notes are on the crystal's structure and ground state.", "The gap in r²SCAN is typically 20 to 30% too narrow, by our tests."], "structure": {"cell": {"a": 5.205, "c": 14.033}, "sites": [["Mg", "3a", 0, 0, 0], ["Mg", "3a", 0, 0, 0.4952], ["Sc", "3a", 0, 0, 0.2098], ["Sb", "3a", 0, 0, 0.7025], ["O", "9b", 0.0339, 0.3464, 0.7706], ["O", "9b", 0.041, 0.6709, 0.275]], "relaxed_in": "r²SCAN", "starting_structure": "a calculated one from the Alexandria database"}, "values": {"bulk_modulus_GPa": 172, "shear_modulus_GPa": 98.7, "young_modulus_GPa": 248, "poisson_ratio": 0.26, "elastically_stable": true, "elastic_constants_GPa": {"C11": 310, "C12": 119, "C13": 102, "C33": 284, "C44": 103, "C14": 3.3, "C15": -6.2}, "density_g_per_cm3": 4.71, "hydrostatic_bulk_modulus_GPa": 172, "bulk_modulus_bounds_GPa": [172, 172], "shear_modulus_bounds_GPa": [98.4, 98.9], "universal_anisotropy_index": 0.03, "bulk_over_shear_modulus": 1.74, "young_moduli_along_x_y_z_GPa": [248, 248, 236], "linear_compressibilities_along_x_y_z_per_TPa": [1.8, 1.8, 2.22], "longitudinal_sound_speed_km_per_s": 8.03, "transverse_sound_speed_km_per_s": 4.58, "mean_sound_speed_km_per_s": 5.09, "debye_temperature_K": 681, "minimum_lattice_thermal_conductivity_W_per_m_K": 1.9}, "ground_state": {"method": "r²SCAN", "program": "dft", "energy_above_hull_meV_per_atom": 0, "magnetic_order": "none"}, "run_times": {"this_property": ["r²SCAN relaxation in a fixed cell for the elastic constants, 4 runs (10 atoms, 196 k-points, 5 steps): 36 s to 2.0 min each on 4 vCPUs (Intel Xeon), summing to 4.0 min."]}}